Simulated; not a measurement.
{"property": "capture of carriers at a defect's level", "host": "zinc-blende GaP", "formula": "GaP", "space_group": "F-43m", "defect": "Pd on a site of Ga", "symbol": "Pd_Ga", "level": "(0/-1)", "series": ["Capture at the levels of Pd_Ga in zinc-blende GaP", "Capture at the (0/-1) level of Pd_Ga in zinc-blende GaP, alone and with a neighbouring defect", "Capture at the (0/-1) level of defects on a site of Ga in zinc-blende GaP", "Capture at the (0/-1) level of Pd on a cation's site, in several hosts"], "method": "Every value is calculated by DFT, and not measured, in our plane-wave PAW DFT code. Each is under its method's name: the screened hybrid HSE06; DD-r²SCAN, which is r²SCAN with a share of 1/ε∞ = 0.107 of unscreened exact exchange; the middle-range hybrid HISS; or plain r²SCAN, whose gap is too narrow. The cell has 216 sites, on r²SCAN's lattice, with one mean-value k-point and smooth cutoffs centred on 360 eV (HSE06 and HISS) and 390 eV (DD-r²SCAN and r²SCAN). Each charge's start came from a search of many sites, shapes and spins in r²SCAN and HSE06. HSE06 relaxed those starts. To find two states that a downhill path joins, one charge's structure is then given the other charge and relaxed. Each method relaxed both states at those spins, and followed each along the line through the minima, with closed shells kept unpolarised. Lower electronic states were searched for at both minima's structures, and not at the other points. The points take a looser SCF tolerance than the default, which moved a test's energy by under 0.2 meV. Where the carrier leaves its orbital on the defect, the difference of the two curves is extended as a straight line. Levels have Kumagai and Oba's correction (Phys. Rev. B 89, 195205), and count from that method's own band edges. The ions beyond the cell are added, as a second vibration that a point charge displaces, to the relaxation energies, Huang–Rhys factors, light, barriers and cross-sections. Cross-sections follow Alkauskas, Yan and Van de Walle (Phys. Rev. B 90, 075202), on each method's anharmonic curves. All take HSE06's electron–phonon coupling with the bands within 26 meV of the edge, uncorrected for the cell's charge, and a point charge's Sommerfeld factor at HSE06's harmonic mean mass. That analysis is by our own code. There is no spin–orbit coupling, dispersion term, vibrational entropy or narrowing of the gap by vibrations.", "lab_check": {"result": "This kind missed most of the marks that were set before it was compared with measurements. Only its levels passed. The figures are HSE06's, mostly for Si, Ge and GaN, and no gate oxide or silicon nitride was checked.", "levels": "Passed in HSE06 and DD-r²SCAN, and missed in the other two. 55 of 57 were found, and missed by 0.13 eV on average (10% of the gap), and by up to 0.67. DD-r²SCAN's missed by 0.13, HISS's by 0.18 and r²SCAN's by 0.28. Differences within a host missed by 0.14 eV, which is 90% of their mean size, though those over 0.2 eV had the right sign in 93% of pairs. The only three in oxides (Ga₂O₃ and ZnO) were all about 0.4 eV too shallow (34 to 71% of their depth). HSE06's gaps of GaN and AlN are 8% too narrow, and the other hybrids' 5 to 16% too wide. Oxides' gaps may be further off.", "relaxation_energies": "Missed. 20 were too large by 0.17 eV on average (53% of the measured mean), as an offset and not a factor, and the other hybrids' were larger still. In GaN about 0.07 eV of that comes from how the measured ones are defined. Changes within a host were good to 28%, and those over 0.1 eV had the right sign in 96% of pairs. Ten phonon energies were 37% too low, largely as they leave out the ions beyond the cell.", "light": "Missed. All 16 energies were too low, by 0.45 eV on average (17%; DD-r²SCAN's missed by 12% and HISS's by 11%) and by up to 1.3 in ZnO, though changes over 0.2 eV within a host all had the right sign. Ten widths in GaN were within 11% on average, but their order was unreliable.", "cross_sections": "Missed badly. 30 of 44 got a value. The 16 that release under three times their relaxation energy were off by a median factor of 10, and by up to 10⁵. The other 14 were off by a median factor of about 6,000, and by up to 10¹⁰ or more, nearly all too low, as were all 7 at attractive centres.", "barriers": "Missed. The cross-sections' own had a value for only 11, which missed by 0.02 eV on average, or as much as their size. Of the 16 classical barriers on the curves, 8 were under 0.1 eV, and the rest were 0.12 to 2.3 eV. So a high barrier or a small cross-section here doesn't show that the real capture is slow."}, "known_error": "A random sample, of 69 levels of 25 defects, was repeated in HSE06 in a cell about twice as large, at one k-point. In gaps over 2 eV the levels moved by 0.3% of the gap on average, the relaxation energies by 1.5% of their mean and the barriers by 5% of theirs. In narrower gaps those were 1.3%, 7% and 27%, the last mostly in a few cases. Cross-sections typically moved under twofold, but at worst by over 10⁵ (in Ge). By the later, fuller set of those repeats, about one in nine distances between the minima, and one in seven Huang–Rhys factors, moved by 10% or more. Searching 26 crossings in all coordinates changed their barriers by about 20% of their mean, and lowered 5 by over 0.1 eV. In a small cell, VASP's HSE06 repeated 172 sums of the two relaxation energies to 0.3% of their mean in the wider gaps, and to 0.5% in the narrower. In one more it ended in another electronic state, and was 55% higher. A barrier that rests on an extended curve is rough. Searching 47 defects again, with three times the random moves, found a state that was over 0.1 eV lower at 5 of their 154 stable charges (3%), all in oxides.", "definitions": "Q is the mass-weighted distance along the straight line from the higher charge's minimum (x = 0) to the lower's (x = 1). A charge's relaxation energy is its energy at the other's structure above its own minimum. Its phonon energy is from the cell's curvature along Q about that minimum, and its Huang–Rhys factor counts the phonons in its relaxation. A barrier on the curves is the least classical energy at which the two states meet, with the carrier at its band's edge. Tunnelling or a crossing off the line can make a real activation energy far lower, and a repulsive centre's field adds to it. Marcus's is (released − λ)²/4λ, for the mean relaxation energy λ, where the two are within twofold. A capture is inverted if it releases more than the final charge's relaxation energy. Light's energies are vertical ones, between the level and that band's edge. They're given where they lie in the gap and both charges keep the carrier on the defect, and don't show that it glows. A width is at half height, for a Gaussian. It takes one vibration along the line for all those in the cell, and so is narrower than they would give wherever soft and stiff ones both take part. A cross-section is for direct capture by many phonons alone, into one final structure, and is the coefficient over √(3kT/m), with the density-of-states mass. It leaves out capture through excited or hydrogen-like states, other vibrations, Auger capture and light, so a real one can be far larger. The carrier is taken to be in its band, though many oxides trap holes by themselves. A host's atom between the sites, with an empty site beside it, has sometimes just swung aside by about 1 Å, with its bonds whole. A small v is a vacancy.", "notes_with_values_in_HSE06_unless_they_name_another_method": ["Some of these results are doubtful; see the notes after them."], "band_gap_eV": {"HSE06": 2.26, "DD-r²SCAN": 2.35, "HISS": 2.54, "r²SCAN": 1.85}, "level_above_valence_band_eV": {"HSE06": 0.78, "DD-r²SCAN": 0.84, "HISS": 0.91, "r²SCAN": 0.62}, "distance_between_the_minima_u½Å": {"HSE06": 2.7, "DD-r²SCAN": 2.5, "HISS": 2.53, "r²SCAN": 2.34}, "longest_move_of_an_atom_Å": {"HSE06": 0.14, "DD-r²SCAN": 0.13, "HISS": 0.13, "r²SCAN": 0.11}, "part_of_each_relaxation_energy_from_ions_beyond_the_cell_eV": 0.02, "states": [{"charge": 0, "net_spin_μB": 3, "structure_in_HSE06": "One Pd lies on a 4-fold site of Ga, with 4 P at 2.36 Å.", "relaxation_energy_eV": {"HSE06": 0.21, "DD-r²SCAN": 0.2, "HISS": 0.22, "r²SCAN": 0.17}, "phonon_energy_meV": {"HSE06": 15, "DD-r²SCAN": 15, "HISS": 16, "r²SCAN": 15}, "Huang_Rhys_factor": {"HSE06": 13.0, "DD-r²SCAN": 12.0, "HISS": 13.0, "r²SCAN": 10.0}}, {"charge": -1, "net_spin_μB": 2, "structure_in_HSE06": "One Pd lies on a 4-fold site of Ga, with 4 P at 2.34 to 2.36 Å.", "relaxation_energy_eV": {"HSE06": 0.19, "DD-r²SCAN": 0.18, "HISS": 0.2, "r²SCAN": 0.16}, "phonon_energy_meV": {"HSE06": 14, "DD-r²SCAN": 15, "HISS": 16, "r²SCAN": 15}, "Huang_Rhys_factor": {"HSE06": 12.0, "DD-r²SCAN": 11.0, "HISS": 12.0, "r²SCAN": 9.7}}], "electron_capture": {"reaction": "Pd_Ga(0) + e⁻ → Pd_Ga(-1)", "centre": "neutral", "energy_released_eV": {"HSE06": 1.48, "DD-r²SCAN": 1.51, "HISS": 1.63, "r²SCAN": 1.23}, "barrier_rests_on_an_extended_curve_in": "HSE06, DD-r²SCAN, HISS and r²SCAN", "barrier_on_the_curves_eV": {"HSE06": "over 2.5", "DD-r²SCAN": "over 2.5", "HISS": "over 2.5"}, "Marcus's_barrier_eV": {"HSE06": 2.06, "DD-r²SCAN": 2.33, "HISS": 2.45, "r²SCAN": 1.69}, "emitted_light_eV": {"HSE06": 1.29, "DD-r²SCAN": 1.33, "HISS": 1.43, "r²SCAN": 1.07}, "its_width_at_0_K_eV": {"HSE06": 0.12, "DD-r²SCAN": 0.13, "HISS": 0.13, "r²SCAN": 0.12}, "absorbed_light_that_frees_the_carrier_eV": {"HSE06": 1.69, "DD-r²SCAN": 1.71, "HISS": 1.85, "r²SCAN": 1.4}, "doubts_on_the_cross_section": "In HSE06 the capture releases over three times its relaxation energy, where one vibration gives far too little, and other routes usually take over.", "direct_multiphonon_cross_section_at_300_K_cm²": {"HSE06": "under 1e-24", "DD-r²SCAN": "under 1e-24", "HISS": "under 1e-24", "r²SCAN": "under 1e-24"}, "in_HSE06": {"coupling_eV_per_u½Å": 0.0047, "coupling_taken_at": "Pd_Ga(-1)", "Sommerfeld_factor_at_300_K": 1.0}}, "hole_capture": {"reaction": "Pd_Ga(-1) + h⁺ → Pd_Ga(0)", "centre": "attractive", "energy_released_eV": {"HSE06": 0.78, "DD-r²SCAN": 0.84, "HISS": 0.91, "r²SCAN": 0.62}, "barrier_rests_on_an_extended_curve_in": "HSE06, DD-r²SCAN, HISS and r²SCAN", "Marcus's_barrier_eV": {"HSE06": 0.43, "DD-r²SCAN": 0.57, "HISS": 0.61, "r²SCAN": 0.31}, "emitted_light_eV": {"HSE06": 0.57, "DD-r²SCAN": 0.65, "HISS": 0.7, "r²SCAN": 0.45}, "its_width_at_0_K_eV": {"HSE06": 0.15, "DD-r²SCAN": 0.15, "HISS": 0.15, "r²SCAN": 0.14}, "absorbed_light_that_frees_the_carrier_eV": {"HSE06": 0.97, "DD-r²SCAN": 1.02, "HISS": 1.11, "r²SCAN": 0.78}, "doubts_on_the_cross_section": "In HSE06 the capture releases over three times its relaxation energy, where one vibration gives far too little, and other routes usually take over. An attractive centre often captures much faster through its hydrogen-like states.", "direct_multiphonon_cross_section_at_300_K_cm²": {"HSE06": 1.1e-18, "DD-r²SCAN": 2.4e-20, "HISS": 1.3e-20, "r²SCAN": 1.7e-17}, "its_range_among_the_hybrids_in_decades": 1.9, "in_HSE06": {"coupling_eV_per_u½Å": 0.014, "coupling_taken_at": "Pd_Ga(0)", "Sommerfeld_factor_at_300_K": 6.8, "coefficient_at_300_K_cm³_per_s": 1.6e-11, "cross_section_cm²": {"150 K": 1.9e-20, "450 K": 1.5e-17}, "its_activation_energy_near_300_K_eV": 0.17}}, "agreement_between_methods": {"the_level_lies": {"in the gap's lower half": "HSE06, DD-r²SCAN, HISS and r²SCAN"}, "the_lower_barrier_on_the_curves_is": {"the hole's": "HSE06, DD-r²SCAN, HISS and r²SCAN"}, "the_electron's_capture_is": {"inverted": "HSE06, DD-r²SCAN, HISS and r²SCAN"}, "the_hole's_capture_is": {"inverted": "HSE06, DD-r²SCAN, HISS and r²SCAN"}, "range_of_λ_among_the_hybrids_as_percent_of_its_mean": 9}, "atoms_in_HSE06": {"orbital_that_takes_the_carrier": "By Löwdin's projections at x = 0.5 and one k-point, which can make like atoms differ, it has 29% on P1 (mostly p), 26% on Pd1 (mostly d) and 13% on P3 (mostly p), and 5% on the half of the atoms that is furthest from the defect.", "bonds_and_near_distances_that_change_most_Å_from_0_to_-1": ["Ga3–P1 2.359 → 2.301", "Ga1–P3 2.358 → 2.306", "Ga4–P1 2.359 → 2.330", "Ga2–P1 2.359 → 2.330", "P3–Pd1 2.360 → 2.337", "P5–Ga5 2.362 → 2.340"], "columns": "atom | place at x = 0, in Å from the defect's middle | move to x = 1, in Å | moments at x = 0 and 1, in μB | Bader charges likewise", "nearest_atoms": ["Pd1 | 0.00 0.00 0.00 | -0.02 0.02 -0.14 | 0.91 0.72 | -0.03 -0.06", "P1 | -1.36 1.36 -1.36 | -0.09 0.09 0.01 | 0.29 0.08 | -0.73 -0.85", "P2 | 1.36 1.37 1.36 | -0.03 -0.07 -0.04 | 0.29 0.23 | -0.73 -0.72", "P3 | 1.36 -1.36 -1.37 | 0.06 -0.06 0.07 | 0.29 0.16 | -0.73 -0.78", "P4 | -1.37 -1.36 1.36 | 0.07 0.03 -0.04 | 0.29 0.23 | -0.73 -0.72", "Ga1 | 2.72 -2.72 -0.01 | 0.05 -0.05 0.00 | 0.03 0.00 | 0.96 0.96", "Ga2 | -2.73 0.00 -2.73 | 0.00 0.05 0.02 | 0.03 0.02 | 0.96 0.96", "Ga3 | -2.73 2.73 0.00 | -0.06 0.06 -0.03 | 0.03 0.01 | 0.96 0.97", "Ga4 | 0.00 2.73 -2.73 | -0.05 0.00 0.02 | 0.03 0.02 | 0.96 0.96", "P5 | -4.09 4.09 -1.37 | -0.05 0.05 -0.01 | 0.03 0.00 | -0.96 -0.97", "Ga5 | -5.46 5.46 -0.01 | -0.03 0.03 0.00 | 0.01 0.00 | 0.97 0.96"]}, "curves_in_HSE06": {"columns": "x | Q in u½Å | the cell's energy in eV above its own minimum, of Pd_Ga(0) | of Pd_Ga(-1). Brackets mark a point that the curve leaves out, as one charge's electrons are changing their state there or before it, and a dash one that wasn't obtained.", "points": ["-3.85 | -10.40 | 2.572 | –", "-2.78 | -7.51 | 1.387 | –", "-1.80 | -4.86 | 0.594 | –", "-0.87 | -2.34 | 0.139 | (0.354)", "0.00 | 0.00 | 0.000 | 0.164", "0.25 | 0.67 | 0.012 | 0.096", "0.50 | 1.35 | 0.047 | 0.043", "0.75 | 2.02 | 0.105 | 0.011", "1.00 | 2.70 | 0.186 | 0.000", "1.89 | 5.11 | 0.656 | 0.149", "2.78 | 7.49 | (1.345) | 0.614", "3.65 | 9.85 | – | 1.409", "4.55 | 12.29 | – | 2.602"]}, "host_crystal": {"primitive_cell_Å": ["2.7260 -2.7260 0.0000", "-2.7260 0.0000 -2.7260", "2.7260 2.7260 0.0000"], "supercell_matrix": [[-3, -6, -3], [-3, 0, 3], [-3, 0, -3]], "nearest_image_Å": 16.4, "means_over_directions_in_r²SCAN": {"optical_permittivity": 9.38, "static_permittivity": 11.4, "mean_longitudinal_optical_phonon_meV": 49}, "masses_of_one_band_and_valley_in_HSE06": {"electron": {"density_of_states": 0.38, "harmonic_mean": 0.3}, "hole": {"density_of_states": 0.66, "harmonic_mean": 0.23}}}, "notes_on_the_results": {"notes_with_values_in_HSE06_unless_they_name_another_method": ["In the search for starts Pd_Ga(0) had another spin within 0.1 eV, so its spin is undecided.", "In the search for starts Pd_Ga(-1) had another spin within 0.1 eV, so its spin is undecided.", "In this host bonds that should be equal can come out slightly unequal. "]}, "run_times": ["HSE06 relaxation and search for lower electronic states in our DFT code, 3 runs (216 atoms): 37 to 71 s each on one H100.", "HSE06 in our DFT code: both charges' relaxations, the points of both curves, and the searches for lower electronic states (216 atoms): 471 s on one H100.", "HSE06 relaxation of the perfect supercell, and band edges in the primitive cell, in our DFT code (216 atoms): 11 s on one H200.", "HSE06 electron–phonon couplings with the band edges in our DFT code (216 atoms): 411 s on one H100.", "DD-r²SCAN in our DFT code: both charges' relaxations, the points of both curves, and the searches for lower electronic states (216 atoms): 538 s on one H100.", "DD-r²SCAN relaxation of the perfect supercell, and band edges in the primitive cell, in our DFT code (216 atoms): 14 s on one H100.", "HISS in our DFT code: both charges' relaxations, the points of both curves, and the searches for lower electronic states (216 atoms): 514 s on one H100.", "HISS relaxation of the perfect supercell, and band edges in the primitive cell, in our DFT code (216 atoms): 25 s on one H200.", "r²SCAN in our DFT code: both charges' relaxations, the points of both curves, and the searches for lower electronic states (216 atoms): 3,421 s on 32 vCPUs (AMD EPYC 9755).", "r²SCAN relaxation of the perfect supercell, and band edges in the primitive cell, in our DFT code (216 atoms): 40 s on 32 vCPUs (AMD EPYC 9755)."]}